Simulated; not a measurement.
{"formula": "ZnMnO2", "space_group": "Pna2_1", "property": "orbital make-up of the electronic states", "method": {"name": "r²SCAN+U (U = 1.7 eV on Mn), with Löwdin's projections of the states", "program": "our DFT code", "known_error": "In our tests on eleven compounds of Cr to Ni, VASP's U, which acts on other orbitals than our DFT code's, gave the d states 1 to 9 points more of the valence edge, in one made the lowest empty state another band's, and moved the d states' centre up by up to 0.4 eV and the anion's p down by up to 0.6 in the five where those were compared, while another choice of orbitals often changes a share by 10 to 60% of itself."}, "notes": ["Our DFT code projects the states on free atoms' orbitals, made orthogonal by Löwdin's method, and our own script averages over energy, so counts and shares are approximate.", "A shell's centre is the mean energy of the middle 80% of its filled states, over all its element's atoms, and its marks are the means around their 10% and 90% points. Its count includes its share of the bonds, so a formally empty shell has one too.", "What a shell has below the lowest energy that is counted, as in the 2s bands of N, O and F, is left out, so its count can be short.", "In our tests against measurement (in arXiv:1505.05245 and arXiv:2007.11150), r²SCAN put the d states of Zn and Cd 1.6 to 3.2 eV too high.", "Energies are from the valence-band top, and states are counted down to −12 eV, or −17 for Zn 3d. A shell may have gaps between its marks, so its centre is a mean and needn't be a level. Weight in a distant band can pull a mark far out, and the centre too.", "The U lowers the filled states of the shell that it acts on and raises the empty ones, so these figures depend on its size.", "The shares of the highest filled and the lowest empty state are means over any states that are degenerate with them. Those within 0.3 eV can differ, since a flatter band nearby can outweigh that state.", "The remaining notes are on the crystal's structure and ground state.", "In our tests on oxides of divalent Mn or Ni, the gap in r²SCAN with a U was mostly too narrow, by up to 1.8 eV.", "r²SCAN+U can choose the wrong magnetic order, or give one to a crystal that really has none."], "caution": "Some of these results are doubtful; see the notes after them.", "structure": {"cell": {"a": 5.697, "b": 6.635, "c": 5.319}, "sites": [["Zn", "4a", 0.0792, 0.1253, 0], ["Mn", "4a", 0.0839, 0.6244, 0.0004], ["O", "4a", 0.0765, 0.1184, 0.6285], ["O", "4a", 0.0907, 0.6318, 0.613]], "relaxed_in": "r²SCAN+U (U = 1.7 eV on Mn)", "starting_structure": "a calculated one from the Alexandria database"}, "values": {"filled_shells": {"Zn 3d": {"electrons_per_atom": 9.9, "centre_eV": -5.01, "lower_mark_eV": -6.0, "upper_mark_eV": -2.7}, "Mn 3d": {"electrons_per_atom": 5.2, "centre_eV": -2.04, "lower_mark_eV": -4.6, "upper_mark_eV": -0.3}, "O 2p": {"electrons_per_atom": 5.3, "centre_eV": -3.41, "lower_mark_eV": -5.9, "upper_mark_eV": -0.6}}, "shares_within_0.3_eV_of_the_valence_band_top_percent": {"Mn 3d": 47, "O 2p": 46, "Zn 3d": 4, "the rest": 3}, "shares_within_0.3_eV_of_the_conduction_band_bottom_percent": {"O 2p": 6, "Mn 3d": 1, "the rest": 92}, "shares_of_the_highest_filled_state_percent": {"O 2p": 52, "Mn 3d": 40, "Zn 3d": 6, "the rest": 2}, "shares_of_the_lowest_empty_state_percent": {"O 2p": 1, "the rest": 99}}, "ground_state": {"method": "r²SCAN+U", "program": "our DFT code", "energy_above_hull_meV_per_atom": 9, "magnetic_order": "antiferromagnetic"}, "notes_on_the_results": {"notes": ["The rest of the states lies in shells that aren't named, such as most elements' outer s, or in no orbital, as between the atoms. At the conduction-band bottom it is so large that the named shells are a poor description. Most metals' empty p shells aren't projected on, so their neighbours' counts and shares take in part of that weight."]}, "run_times": {"this_property": ["Our DFT code, r²SCAN+U single point with density of states (16 atoms, 100 k-points, 990-point k-mesh for the density of states, spin-polarised): 2.3 min on 16 vCPUs (AMD EPYC)."]}}